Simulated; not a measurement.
{"formula": "InSbSe", "space_group": "Pm", "property": "point defect", "of": {"defect": "As on Se's site", "site": ["Se", "1a", 0.5966, 0, 0.864]}, "method": {"name": "r²SCAN+rVV10 supercell at one k-point, searched from several starting structures in PBEsol, corrected for its size, and set against HSE06's band edges", "program": "VASP 6.6.1, with our DFT code for the band edges and the permittivity, and pydefect 0.10.1 for the correction", "known_error": "Twenty-four acceptors' levels were 0.26 eV from measured ones on average, and mostly too deep; formation energies were 0.5 eV off for Schottky and Frenkel pairs, nearly all in halides, and a like calculation of neutral oxygen vacancies was 0.8 eV off."}, "notes": ["Only the nearest neighbours are listed, so longer bonds may be left out.", "The remaining notes are on the crystal's structure and ground state.", "Without spin–orbit coupling, a narrow gap in r²SCAN+rVV10 of a compound of Sb, Te, Hg or Tl can be too wide as well as too narrow."], "caution": "Some of these results are doubtful; see the notes after them.", "values": {"host_band_gap_eV": 1.36, "stable_charges": [0, -1], "transition_levels": [{"charges": "0/-1", "above_valence_band_eV": 0.12, "below_conduction_band_eV": 1.24, "kind": "shallow acceptor"}], "formation_energy_with_fermi_level_at_valence_band_top_eV": {"0": 1.06, "-1": 1.18}, "formation_energy_with_fermi_level_in_mid_gap_eV": 0.5, "growth_for_these_energies": {"favours_the_defect": "most", "chemical_potentials_from_elements_at_0_K_eV": {"As": -0.14, "Se": -0.73}, "in_equilibrium_with": ["the phases into which the crystal would decompose, in its place", "solid InSe from the Materials Project", "solid InAs from the Materials Project"]}}, "structure": {"cell": {"a": 6.799, "b": 4.072, "c": 7.56, "beta": 106.9}, "sites": [["In", "1a", 0, 0, 0], ["In", "1b", 0.4662, 0.5, 0.0224], ["Sb", "1a", 0.2002, 0, 0.3854], ["Sb", "1b", 0.4986, 0.5, 0.401], ["Se", "1a", 0.5966, 0, 0.864], ["Se", "1b", 0.0806, 0.5, 0.8069]], "relaxed_in": "r²SCAN+rVV10", "starting_structure": "a calculated one from the Alexandria database"}, "ground_state": {"method": "r²SCAN+rVV10", "program": "our DFT code", "energy_above_hull_meV_per_atom": 29, "magnetic_order": "none"}, "notes_on_the_results": {"notes": ["Charges from +1 to −1 were calculated, in a supercell of 48 atoms whose images lie 11.8 Å apart. There, at one mean-value k-point, away from Γ, VASP relaxed ten defect structures with PBEsol, and then, with r²SCAN+rVV10, the best at each charge that the defect held. A relaxation stops, often at its first step in the second functional, once it is predicted to gain under 4 meV more in the first or 8 meV in the second, and that gain is counted. One that runs out of steps may have up to 50 meV left. The size correction (after Kumagai and Oba) uses a static permittivity of 8.3 to 11.6 by axis. Of two sites it is on the one that is lowest at a charge of −1, by 0.10 eV in PBEsol. Its other charges were started only there, and on another site its levels may differ.", "Aligned by the mean electrostatic potential, HSE06's valence-band top lies 0.15 eV below r²SCAN+rVV10's, and its conduction-band bottom 0.16 eV above r²SCAN+rVV10's, whose gap is 1.05 eV with the supercell's settings. These values leave out spin–orbit coupling, which narrows the ground state's gap by 0.03 eV. Unless it is said below, a deep level stays put while those edges move, so its depth changes by that edge's shift.", "The level (0/−1) is shallow: no deeper state of its hole was found by a search that began in PBEsol, and a hydrogen-like model with a calculated band mass of 0.84 free-electron masses binds it by roughly 0.12 eV.", "At a charge of −1, it has 3 In at 2.60 Å, where Se had 3 In at 2.64 Å.", "These energies put the crystal 29 meV per atom above its competing phases of other formulas, which is within the functional's error, so it is taken as level with them, which narrows the chemical potentials' range or fixes them.", "With the Fermi level at the valence-band top, the formation energy is 1.36 eV at a charge of +1. By these runs that charge is never stable, and in a larger cell the defect may not keep it.", "With the Fermi level less than 0.18 eV below the conduction-band bottom its energy is below zero, so it would form until it had pushed the Fermi level back."]}, "run_times": {"this_property": ["Our DFT code, r²SCAN single point, 2 runs (6 atoms): 9 s (50 k-points) and 12 s (200 k-points) on 4 vCPUs (AMD EPYC).", "Our DFT code, r²SCAN single point with band energies, 3 runs (6 atoms): from 7 s (96 k-points, bands at 4 k-points) to 22 s (50 k-points, bands at 103 k-points) on 4 vCPUs (AMD EPYC), summing to 37 s.", "Our DFT code, HSE06 single point with band energies (6 atoms, 80 k-points, bands at 5 k-points): 2.5 min on 16 vCPUs (Intel Xeon).", "Our DFT code, r²SCAN DFPT Γ-point phonons, permittivity and Born charges with their ground state (6 atoms, 120 k-points, further k-points of its own for the field's response): 2.1 min on 16 vCPUs (AMD EPYC).", "pydefect, finite-size charge corrections, 10 runs: 2 to 3 s each on 4 vCPUs (Intel Xeon), summing to 21 s.", "Its runs, timed or not, include those on the perfect crystal, and any on an element, but not those behind its hull of competing phases."]}}